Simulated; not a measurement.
{"formula": "Sr3Al2P4", "space_group": "Pnnm", "property": "relaxed structure and formation energy", "method": {"name": "r²SCAN+rVV10", "program": "dft"}, "notes": ["A learned potential took the relaxation's first steps, and DFT finished it. No distortion of lower symmetry was looked for, except any that an order of spins or orbitals brings, so the crystal may be unstable against one.", "The hull is built from a list of measured and predicted phases of these elements, in the same method. Most of those were relaxed by a learned potential and then loosely by DFT, which in a few left the potential's cell as it was.", "A label such as Sr1 counts that element's sites, in the structure's order.", "The formation energy is relative to fcc Sr (ferromagnetic in r²SCAN+rVV10, unlike the real metal; the moments lower that metal by about 8 meV per Sr atom), fcc Al and black P (measured enthalpies usually start from red P or else from white P, which lies higher)."], "caution": "Some of these results are doubtful; see the notes after them.", "structure": {"cell": {"a": 6.997, "b": 15.766, "c": 4.081}, "sites": [["Sr", "2a", 0, 0, 0], ["Sr", "4g", 0.3006, 0.2038, 0], ["Al", "4g", 0.1176, 0.421, 0], ["P", "4g", 0.2203, 0.5649, 0], ["P", "4g", 0.2718, 0.8446, 0]], "relaxed_in": "r²SCAN+rVV10", "before_relaxation": {"source": "a guess, made by putting other elements into another crystal's structure, and relaxing or resizing it with learned potentials", "space_group": "Pnnm", "cell": {"a": 7.09, "b": 15.734, "c": 4.089}, "sites": [["Sr", "2a", 0, 0, 0], ["Sr", "4g", 0.3076, 0.2052, 0], ["Al", "4g", 0.1153, 0.422, 0], ["P", "4g", 0.2202, 0.5657, 0], ["P", "4g", 0.275, 0.8451, 0]]}}, "values": {"formation_energy_eV_per_atom": -1.165, "energy_above_hull_meV_per_atom": 29, "cohesive_energy_eV_per_atom": 4.22, "band_gap_eV": 1.07, "gap_is_direct": false, "least_direct_gap_eV": 1.1, "density_g_per_cm3": 3.25, "volume_Å3_per_atom": 25.01, "magnetic_order": "none", "dimensions_of_bonding": 3, "is_polar": false, "nearest_neighbours_Å": {"Al–P": 2.37, "Sr–P": 3.0}, "neighbours": {"Sr1": "6 P (4 at 3.01 and 2 at 3.10 Å) [SrP₆ octahedron, angles 83 to 97°]", "Sr2": "5 P (2 at 3.00, 2 at 3.06 and 1 at 3.09 Å) [distorted SrP₅ square pyramid]", "Al": "4 P (1 at 2.37, 1 at 2.38 and 2 at 2.49 Å) [AlP₄ tetrahedron, angles 102 to 112°]", "P1": "2 Al at 2.37 and 2.38 Å (78° apart) and 4 Sr (2 at 3.00 and 2 at 3.01 Å)", "P2": "2 Al at 2.49 Å (110° apart) and 4 Sr (2 at 3.06, 1 at 3.09 and 1 at 3.10 Å)"}, "shortest_distances_of_other_pairs_Å": {"Al–Al": 2.98, "Sr–Al": 3.59, "Sr–Sr": 3.84}, "lowest_mixture_of_other_formulas": [{"formula": "Sr3AlP3", "space_group": "Cmce", "share_of_atoms": 0.778, "formation_energy_eV_per_atom": -1.263, "structure_is_by_analogy": true}, {"formula": "AlP", "space_group": "F-43m", "share_of_atoms": 0.222, "formation_energy_eV_per_atom": -0.729, "structure_is_from": "the Materials Project"}], "energy_above_that_mixture_meV_per_atom": -20}, "notes_on_the_results": {"notes": ["Through its 6 P, Sr1 shares edges with 4 Sr and 4 Al, and corners with 10 Sr (Sr–P–Sr 118 to 142°) and 4 Al. Through its 5 P, Sr2 shares edges with 3 Sr and 3 Al, and corners with 9 Sr (Sr–P–Sr 89 to 142°) and 4 Al. Through its 4 P, Al shares edges with 5 Sr and 1 Al, and corners with 6 Sr and 2 Al (Al–P–Al 110°).", "The crystal lies 29 meV per atom above another structure of this formula, one from the Materials Project in space group C2/c. That structure has a formation energy of −1.194 eV per atom and 24.7 Å³ per atom, and is listed with 18 atoms in its primitive cell. On its own mesh of k-points, that structure's gap is 1.6 eV in r²SCAN+rVV10. The Materials Project or the COD lists a sample in that space group.", "The relaxed crystal is itself among the listed phases, one built by analogy with a form of Sr₃In₂P₄.", "No moments survive from a start with parallel spins.", "The band gap is indirect, from a point near k = (0.28, 0, 0) to Γ. At their nearest, the two edges' k-points lie 0.25 Å⁻¹ apart. The least direct gap lies at Γ. Here k is in the reciprocal axes of the conventional cell.", "At its size, the gap in r²SCAN+rVV10 is typically 20 to 40% too narrow, by our tests, and can be under half the real one."], "on_the_method": {"known_error": "On compounds with a large volume per atom in our tests, it missed measured formation enthalpies by 0.06 eV per atom and volumes by 1.7% on average. Its competing phases and elements may have used any of our builds. Put on one zero, their energies agreed within 0.13 meV per atom in nine of ten, but about one magnetic run in fifty ended in another state."}}, "run_times": {"relaxation_and_ground_state": ["The learned potential PET-MAD, first guess at the structure, which DFT may not use (18 atoms): 15 s on 4 vCPUs (AMD EPYC).", "r²SCAN+rVV10 single point (18 atoms, 24 k-points, spin-polarised): 18 s on 4 vCPUs (AMD EPYC).", "r²SCAN+rVV10 single point (18 atoms, 100 k-points): 9 s on 16 vCPUs (AMD EPYC).", "r²SCAN+rVV10 relaxation (18 atoms, 24 k-points, 5 steps): 9 s on 16 vCPUs (AMD EPYC).", "r²SCAN+rVV10 single point with band energies, 2 runs (18 atoms, 24 k-points): 7 s (bands at 15 k-points) and 12 s (bands at 72 k-points) on 16 vCPUs (AMD EPYC).", "r²SCAN+rVV10 single point with band energies (18 atoms, 24 k-points, bands at 10 k-points): 14 s on 4 vCPUs (AMD EPYC).", "Together these used 13 vCPU-minutes."]}}